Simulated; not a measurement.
{"formula": "C20H14CuO10", "space_group": "P-1", "property": "relaxed structure and formation energy", "method": {"name": "r²SCAN+rVV10", "program": "dft", "known_error": "On molecular and organic crystals with hydrogen in our tests, none with a Hubbard U, it put 14 formation energies 0.1 eV per atom below their measured enthalpies, and made volumes 5% too small, on average. Its competing phases and elements may have used any of our builds. Put on one zero, their energies agreed within 0.13 meV per atom in nine of ten, but about one magnetic run in fifty ended in another state."}, "notes": ["The hull is built from a list of measured and predicted phases of these elements, in the same method. Most of those were relaxed by a learned potential and then loosely by DFT, which in a few left the potential's cell as it was.", "In our tests the cohesive energies of 22 transition metals missed by 0.4 eV per atom on average, and a compound carries its elements' errors in proportion.", "The formation energy leaves out zero-point energy, which matters with so much hydrogen.", "The cohesive energy is relative to free atoms, and not to free molecules.", "An organic compound can lie far above the hull and still keep, since its bonds change only over high barriers.", "The groups are judged by their atoms' distances, and leave out bonds to metals.", "A label such as H1 counts that element's sites, in the structure's order.", "The formation energy is relative to fcc Cu, H₂ molecules, graphite and O₂ molecules.", "Our list of phases has no other structure of this formula, so none was compared.", "r²SCAN binds monovalent Cu in oxides too weakly against divalent Cu and the metal, by about 0.1 eV for each Cu atom in our test against measurement. So it makes Cu₂O unstable against CuO and Cu, though the real one is stable.", "Without a U, the gap in r²SCAN+rVV10 of a compound with moments on an open d shell can be several times too narrow.", "r²SCAN+rVV10 can choose the wrong magnetic order, or give one to a crystal that really has none."], "caution": "Some of these results are doubtful; see the notes after them.", "structure": {"cell": {"a": 6.509, "b": 6.666, "c": 10.392, "alpha": 84.26, "beta": 89.56, "gamma": 65.91}, "sites": [["Cu", "1a", 0, 0, 0], ["H", "2i", 0.1383, 0.2935, 0.9361], ["H", "2i", 0.0861, 0.3099, 0.4616], ["H", "2i", 0.125, 0.5983, 0.0711], ["H", "2i", 0.1548, 0.3089, 0.698], ["H", "2i", 0.1556, 0.8085, 0.3716], ["H", "2i", 0.229, 0.2924, 0.2377], ["H", "2i", 0.4648, 0.7549, 0.2203], ["C", "2i", 0.2151, 0.7989, 0.7518], ["C", "2i", 0.2492, 0.2878, 0.4998], ["C", "2i", 0.2883, 0.2862, 0.6303], ["C", "2i", 0.3224, 0.7793, 0.407], ["C", "2i", 0.3647, 0.7745, 0.5382], ["C", "2i", 0.3923, 0.2682, 0.2772], ["C", "2i", 0.4224, 0.2597, 0.4128], ["C", "2i", 0.4353, 0.7577, 0.8042], ["C", "2i", 0.479, 0.7489, 0.9463], ["C", "2i", 0.5029, 0.2516, 0.6767], ["O", "2i", 0.0065, 0.2723, 0.9044], ["O", "2i", 0.0449, 0.8273, 0.8113], ["O", "2i", 0.1918, 0.8055, 0.6195], ["O", "2i", 0.3252, 0.8611, 0.0179], ["O", "2i", 0.3239, 0.3684, 0.0103]], "relaxed_in": "r²SCAN+rVV10", "before_relaxation": {"source": "a measured one from the Crystallography Open Database", "space_group": "P-1", "cell": {"a": 6.588, "b": 6.83, "c": 10.46, "alpha": 85.98, "beta": 89.79, "gamma": 65.38}, "sites": [["Cu", "1a", 0, 0, 0], ["H", "2i", 0.1071, 0.29, 0.9432], ["H", "2i", 0.1096, 0.3043, 0.4699], ["H", "2i", 0.114, 0.623, 0.077], ["H", "2i", 0.1736, 0.3068, 0.6869], ["H", "2i", 0.1862, 0.7981, 0.3769], ["H", "2i", 0.2543, 0.2871, 0.2429], ["H", "2i", 0.4751, 0.747, 0.2365], ["C", "2i", 0.2169, 0.8025, 0.7496], ["C", "2i", 0.2496, 0.2859, 0.5], ["C", "2i", 0.2884, 0.2857, 0.63], ["C", "2i", 0.3269, 0.7763, 0.4074], ["C", "2i", 0.3694, 0.7733, 0.5379], ["C", "2i", 0.3929, 0.2648, 0.2773], ["C", "2i", 0.4218, 0.2581, 0.4135], ["C", "2i", 0.4367, 0.7608, 0.8027], ["C", "2i", 0.4786, 0.7505, 0.9455], ["C", "2i", 0.5, 0.2539, 0.676], ["O", "2i", 0.0097, 0.2639, 0.9096], ["O", "2i", 0.0481, 0.8343, 0.8088], ["O", "2i", 0.1949, 0.8051, 0.6189], ["O", "2i", 0.3236, 0.8603, 0.0172], ["O", "2i", 0.3264, 0.3644, 0.0136]]}}, "values": {"formation_energy_eV_per_atom": -0.444, "energy_above_hull_meV_per_atom": 193, "cohesive_energy_eV_per_atom": 5.32, "band_gap_eV": 1.56, "gap_is_direct": true, "least_direct_gap_eV": 1.56, "density_g_per_cm3": 1.94, "volume_Å3_per_atom": 9.1, "magnetic_order": "ferromagnetic", "kind_of_order_is_decided_in_this_method": false, "net_moment_μB_per_formula_unit": 1.0, "covalent_groups_of_non_metals_per_formula_unit": {"H2O": 2, "C10H5O4": 2}, "dimensions_of_bonding": 0, "is_polar": false, "nearest_neighbours_Å": {"H–O": 0.99, "H–C": 1.08, "C–O": 1.22, "C–C": 1.36, "Cu–O": 1.94}, "neighbours": {"Cu": "6 O (2 at 1.94, 2 at 2.00 and 2 at 2.33 Å) [CuO₆ octahedron, uneven bonds, angles 86 to 94°]", "H1 and H3": "1 O at 0.99 Å, facing 1 O at 1.70 to 1.73 Å (O–H···O 168 to 171°)", "H2, H4, H5, H6 and H7": "1 C at 1.08 to 1.09 Å", "C1": "2 O at 1.22 and 1.38 Å and 1 C at 1.44 Å", "C2, C3, C4, C6 and C10": "1 H at 1.08 to 1.09 Å and 2 C at 1.36 to 1.42 Å (C–C–C 119 to 122°)", "C5": "1 O at 1.36 Å and 2 C at 1.39 and 1.40 Å", "C7": "3 C (2 at 1.40 and 1 at 1.42 Å)", "C8": "3 C (1 at 1.36, 1 at 1.44 and 1 at 1.50 Å)", "C9": "2 O at 1.26 and 1.27 Å (122° apart) and 1 C at 1.50 Å", "O1": "2 H at 0.99 Å (104° apart) and 1 Cu at 2.00 Å", "O2": "1 C at 1.22 Å and 1 Cu at 2.33 Å (C–O–Cu 117°)", "O3": "2 C at 1.36 and 1.38 Å (123° apart)", "O4": "1 C at 1.27 Å and 1 Cu at 1.94 Å (C–O–Cu 134°)", "O5": "1 C at 1.26 Å"}, "lowest_mixture_of_other_formulas": [{"formula": "H2O", "space_group": "R-3", "share_of_atoms": 0.467, "formation_energy_eV_per_atom": -1.067, "structure_is_from": "the Materials Project"}, {"formula": "C", "share_of_atoms": 0.411}, {"formula": "CO2", "space_group": "Pa-3", "share_of_atoms": 0.1, "formation_energy_eV_per_atom": -1.384, "structure_is_from": "the Materials Project"}, {"formula": "Cu", "share_of_atoms": 0.022}], "energy_above_that_mixture_meV_per_atom": 193}, "measured": ["Measured at an unlisted temperature: a = 6.588 Å, b = 6.830 Å, c = 10.460 Å, α = 85.98°, β = 89.79° and γ = 65.38° (Cui et al., Acta Crystallographica E, 2011; COD 2230549). The relaxed volume is 4.1% smaller. In the measured cell, the relaxed fractional coordinates put every atom but H within 0.08 Å of its measured place, and every H within 0.23 Å. A measured place of H is often rough, above all where it was found with X-rays, which hardly see H and put it too near the atom that it is bonded to.", "Measured: volume 9.48 Å³/atom (293 K, diffraction)."], "notes_on_the_results": {"notes": ["DFT reaches this structure both by itself and after a learned potential has taken the relaxation's first steps. No distortion of lower symmetry was looked for, except any that an order of spins or orbitals brings, so the crystal may be unstable against one.", "Another state ties with parallel spins, which are shown by convention.", "The lowest orders that were compared lie within 1 meV per magnetic atom of each other, so in this method the crystal would order only below about 10 K, if at all, unless other pairs of spins couple more strongly.", "The strongest bonds, judged by their lengths, form separate CuH₁₄C₂₀O₁₀ groups, and the shortest contact between those is H–O at 1.70 Å. Between atoms other than H it is O–O at 2.67 Å.", "The magnetic order is undecided, since the lowest states are too close to rank with confidence.", "The gap depends on the order: in r²SCAN+rVV10 and on the same k-points, another state, with opposed spins and no net moment, has a gap that is 0.06 eV wider.", "The band gap is direct, at the zone-boundary point k = (0.5, 0, 0). Both edges of the gap belong to the minority spin. The conduction bands are as low at the zone-boundary point k = (0, 0.5, 0), to within 0.01 eV. Here k is in the reciprocal axes of the conventional cell."]}, "run_times": {"relaxation_and_ground_state": ["The learned potential PET-MAD, first guess at the structure, which DFT may not use (45 atoms): 30 s on 4 vCPUs (AMD EPYC).", "r²SCAN+rVV10 single point, 17 runs: from 6 s (45 atoms, 18 k-points, light settings) to 14 s (90 atoms, 9 k-points, spin-polarised, light settings) on 16 vCPUs, summing to 2.9 min.", "r²SCAN+rVV10 relaxation, 5 runs (spin-polarised): from 30 s (45 atoms, 18 k-points, 10 steps) to 60 s (90 atoms, 54 k-points, 2 steps) on 16 vCPUs (AMD EPYC), summing to 3.5 min.", "r²SCAN+rVV10 single point with band energies, 2 runs (45 atoms, 108 k-points, spin-polarised): 35 s (bands at 14 k-points) and 97 s (bands at 109 k-points) on 16 vCPUs.", "Together these used 2.3 vCPU-hours."]}}